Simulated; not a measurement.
{"formula": "CoPdTe4", "space_group": "P2/m", "property": "one free layer's structure and bands, and the energy to peel it off the crystal", "method": {"name": "r²SCAN+rVV10", "program": "dft", "known_error": "In our tests its exfoliation energies lay within the wide scatter of measurements for three crystals and 35% under the one measurement for a fourth, and of gapless layers only graphene has been compared, whose work function it put 0.3 eV too low."}, "notes": ["Energies are for each Å² that the layer has in the crystal.", "The layer's values leave out spin–orbit coupling.", "The shortest contact between the crystal's layers is Te–Te.", "The layer was relaxed with about 14 Å of vacuum between its images, keeping its symmetry, and wasn't tested for distortions or unstable vibrations. Its cell is converged to about 0.3% by its stress, with any steps made between relaxations in fixed cells.", "The space group and the ground state are the bulk crystal's, as are the sizes of the errors in the later notes, though their warnings about the method hold for the layer too."], "structure": {"free_layer": {"layer_group_in_its_standard_setting": "p2/m11", "cell": {"a": 3.695, "b": 6.522, "gamma": 90.0}, "columns": ["element", "x", "y", "height_Å"], "atoms": [["Co", 0.0, 0.0, 0.0], ["Pd", 0.5, 0.5, 0.0], ["Te", 0.0, 0.3108, -1.494], ["Te", 0.5, 0.8488, -1.447], ["Te", 0.5, 0.1512, 1.447], ["Te", 0.0, 0.6892, 1.494]], "relaxed_in": "r²SCAN+rVV10"}, "bulk_crystal": {"cell": {"a": 5.3, "b": 3.891, "c": 6.853, "beta": 91.18}, "sites": [["Co", "1a", 0, 0, 0], ["Pd", "1f", 0, 0.5, 0.5], ["Te", "2m", 0.2508, 0, 0.3189], ["Te", "2n", 0.2475, 0.5, 0.8524]], "relaxed_in": "r²SCAN+rVV10", "starting_structure": "a calculated one from the Alexandria database"}}, "values": {"exfoliation_energy_meV_per_Å2": 37.0, "exfoliation_energy_meV_per_atom": 164, "layer_band_gap_eV": 0.0, "layer_states_at_fermi_level_per_eV_per_atom": 0.28, "layer_work_function_eV": 5.07, "layer_magnetic_order": "none", "layer_thickness_between_outermost_nuclei_Å": 2.99, "layer_strain_when_freed_percent": {"least": -5.0, "greatest": -4.8}, "layer_spacing_in_the_crystal_Å": 5.3, "shortest_contact_between_layers_Å": 3.32}, "ground_state": {"method": "r²SCAN+rVV10", "program": "dft", "energy_above_hull_meV_per_atom": 8, "magnetic_order": "none"}, "run_times": {"this_property": ["r²SCAN+rVV10 single point, 14 runs (6 atoms): from 14 s to 29 s (both of those: 1,456 k-points) on 16 vCPUs, summing to 4.8 min.", "r²SCAN+rVV10 single point, 2 runs (6 atoms, cell with vacuum): 24 s (112 k-points) and 26 s (135 k-points) on 4 vCPUs (AMD EPYC).", "r²SCAN+rVV10 relaxation in a fixed cell, 7 runs (6 atoms, 112 k-points, cell with vacuum): from 11 s (4 steps) to 15 s (5 steps) on 16 vCPUs (AMD EPYC), summing to 91 s.", "r²SCAN+rVV10 single point with band energies (6 atoms, 135 k-points, bands at 161 k-points, cell with vacuum): 12 s on 16 vCPUs (AMD EPYC).", "Together these used 1.8 vCPU-hours."]}}